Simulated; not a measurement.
{"formula": "CaSi2O5", "space_group": "C2/c", "property": "relaxed structure and ground state", "method": {"name": "LAK", "program": "VASP 6.6.1", "in_general": "The crystal is relaxed with density functional theory in VASP, a plane-wave PAW code, using LAK, a meta-GGA functional, with spin. DFT starts from a learned potential's guess (PET-MAD or PET-OMat) where that lies near the starting structure, and from the starting structure too where the guess goes far. A few collinear magnetic orders are tried wherever a moment survives, and the relaxation keeps the starting symmetry unless such an order lowers it. All this is at 0 K, for perfectly ordered crystals, without zero-point energy, spin–orbit coupling, a Hubbard U or long-range dispersion forces. VASP gives the energies, forces and stresses, and our own optimiser moves the atoms and the cell, with the stress corrected for the finite cutoff."}, "structure": {"cell": {"a": 6.378, "b": 8.421, "c": 6.564, "beta": 113.36}, "sites": [["Ca", "4e", 0, 0.3289, 0.25], ["Si", "4a", 0, 0, 0], ["Si", "4e", 0, 0.6856, 0.25], ["O", "4e", 0, 0.059, 0.25], ["O", "8f", 0.095, 0.2005, 0.6038], ["O", "8f", 0.1968, 0.4332, 0.9121]], "relaxed_in": "LAK", "starting_structure": "a guess that was made from an entry of the Crystallography Open Database, and that a learned potential may have relaxed", "before_relaxation": {"space_group": "C2/c", "cell": {"a": 6.407, "b": 8.484, "c": 6.623, "beta": 113.15}, "sites": [["Ca", "4e", 0, 0.3291, 0.25], ["Si", "4a", 0, 0, 0], ["Si", "4e", 0, 0.686, 0.25], ["O", "4e", 0, 0.0596, 0.25], ["O", "8f", 0.0958, 0.2003, 0.6029], ["O", "8f", 0.1967, 0.4331, 0.9132]]}}, "values": {"volume_Å3_per_atom": 10.11, "density_g_per_cm3": 3.62, "formation_energy_eV_per_atom": -3.072, "band_gap_eV": 6.01, "least_direct_gap_eV": 6.22, "magnetic_order": "none"}, "notes_on_the_results": {"notes": ["Relaxed CaSi₂O₅: space group C2/c, 16 atoms in the primitive cell, 10.11 Å³ per atom, 3.62 g/cm³", "Neighbours: Ca has 9 O (7 at 2.27 to 2.41 and 2 at 3.08 Å) and 1 Si at 3.00 Å [2 more O at 3.37 Å]. Si1 has 6 O (2 at 1.71, 2 at 1.83 and 2 at 1.87 Å) [SiO₆ octahedron]. Si2 has 4 O at 1.63 Å [SiO₄ tetrahedron, angles 104 to 112°]. O1 has 2 Si at 1.71 Å (146° apart) and 1 Ca at 2.27 Å. O2 has 2 Si at 1.63 and 1.83 Å (128° apart) and 2 Ca at 2.39 and 2.41 Å. O3 has 2 Si at 1.63 and 1.87 Å (145° apart) and 2 Ca at 2.38 and 3.08 Å. The shortest Si–Si distance is 3.11 Å and Ca–Ca 3.80 Å.", "Formation energy: −3.072 eV per atom, from fcc Ca (space group Fm-3m), Si (space group Fd-3m) and O₂ molecules.", "Magnetism: no moments survive from a start with parallel spins.", "Band gap (LAK): 6.01 eV, indirect, from a point near k = (0.44, 0, −0.2) to Γ. The least direct gap is 6.22 eV, at Γ. Here k is in the reciprocal axes of the conventional cell."]}, "run_times": {"this_calculation": ["The learned potential PET-MAD, first guess at the structure, which DFT may not use (16 atoms): 13 s on 4 vCPUs (AMD EPYC).", "VASP, LAK single point (16 atoms, 36 k-points, spin-polarised, light settings): 1.7 min on 4 vCPUs (AMD EPYC).", "VASP, LAK single point (16 atoms, 144 k-points): 73 s on 16 vCPUs (AMD EPYC).", "The learned potential PET-OMat, finite-difference Hessian to precondition DFT's relaxation (16 atoms): 10 s on 4 vCPUs (AMD EPYC).", "VASP, LAK relaxation (16 atoms, 36 k-points, 3 steps): 90 s on 16 vCPUs (AMD EPYC).", "VASP, LAK single point with band energies (16 atoms, 63 k-points, bands at 140 k-points): 3.9 min on 16 vCPUs (AMD EPYC).", "Together these used 1.9 vCPU-hours."]}}